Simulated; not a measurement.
{"formula": "NiPd2Pt5", "space_group": "I4/mmm", "property": "magnetic ground state among collinear orders", "method": {"name": "r²SCAN", "program": "dft", "known_error": "On metals of V to Ni other than oxides and halides in our tests, it told rightly whether a magnet has a net moment or is an antiferromagnet in 82 of 96, made strong magnets' net moments 14% too large on average, and gave moments to 13 of 22 that have no magnetic order. Its competing phases and elements may have used any of our builds. Put on one zero, their energies agreed within 0.13 meV per atom in nine of ten, but about one magnetic run in fifty ended in another state."}, "notes": ["The moments are spins alone, and a site's is that within a sphere whose radius is about 0.4 of its atom's shortest bond.", "A label such as Pt1 counts that element's sites, in the structure's order.", "The values with spin–orbit coupling rest on a further run, with no atom moved and the spins started along c. All the others leave it out.", "Moments that are too large can reverse the polarisation's sign, as they do in iron.", "In our tests r²SCAN made most magnetic metals' net moments too large, a few by over half. A weak moment can be several times too large, and even a large one may not be real."], "caution": "Some of these results are doubtful; see the notes after them.", "structure": {"cell": {"a": 3.889, "c": 15.585}, "sites": [["Ni", "2a", 0, 0, 0], ["Pd", "4e", 0, 0, 0.2524], ["Pt", "2b", 0, 0, 0.5], ["Pt", "8g", 0, 0.5, 0.1207]], "relaxed_in": "r²SCAN", "starting_structure": "a calculated one from the Alexandria database"}, "values": {"magnetic_order": "ferromagnetic", "kind_of_order_is_decided_in_this_method": false, "net_moment_μB_per_formula_unit": 2.27, "magnetisation_T": 0.22, "site_moments_μB": {"Ni": 1.21, "Pd": 0.14, "Pt1": 0.17, "Pt2": 0.18}, "spin_polarisation_at_fermi_level_percent": -11, "with_spin_orbit": {"sizes_of_spin_moments_μB": {"Ni": 1.15, "Pd": 0.12, "Pt": 0.17}, "net_spin_moment_μB_per_formula_unit": 2.16}, "without_it_on_the_same_k_points": {"sizes_of_spin_moments_μB": {"Ni": 1.22, "Pd": 0.16, "Pt": 0.19}, "net_spin_moment_μB_per_formula_unit": 2.37}, "list_of_orders_from_another_structure_or_filling": [{"order": "spins opposed in half of the Ni–Ni pairs at 3.89 Å and half at 8.26 Å", "energy_meV_per_magnetic_atom": -27}, {"order": "parallel spins", "energy_meV_per_magnetic_atom": 0}, {"order": "spins opposed in none of the Ni–Ni pairs at 3.89 Å and all at 8.26 Å", "energy_meV_per_magnetic_atom": 10.9}, {"order": "spins opposed in all of the Ni–Ni pairs at 3.89 Å and half at 8.26 Å", "energy_meV_per_magnetic_atom": 28}]}, "ground_state": {"method": "r²SCAN", "program": "dft", "energy_above_hull_meV_per_atom": 0}, "notes_on_the_results": {"notes": ["Opposed spins lay about as low or lower in the rougher runs, and that order may not have been relaxed in the structure by which parallel spins then gained, so the kind of order isn't decided.", "By their coarse meshes of k-points, the list's energies can be several meV off.", "The polarisation is averaged over about 0.1 eV, and is negative since it favours the minority spin.", "This is the lowest state found from five collinear starts. The list's distances and energies, per Ni, are from rougher runs with fewer k-points, on the structure to which parallel spins first relaxed. With the two compared states relaxed and with the full k-points, the best other state lies 20 meV per Ni higher. The list leaves out the state without moments, which lies at +222.", "Parallel spins gain 53 meV per Ni by a distortion that changes the crystal's symmetry, to which an opposed order led, and the comparison allows for that.", "A distortion to a lower symmetry strains the crystal by up to 0.3% and shifts atoms by up to 0.02 Å, which is averaged out in the structure that is given.", "The list is from before parallel spins gained 53 meV per Ni, so its differences hold much of that gain, and aren't couplings of the spins."]}}